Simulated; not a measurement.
{"film": "amorphous In–Ga oxide (In:Ga = 1:2)", "defect": "an oxygen vacancy", "method": "Plane-wave PAW DFT in VASP 6.6.1, with the potentials In_d, Ga_d_GW, Zn, O and H, at 450 eV, in a periodic amorphous cell of about 72 metal atoms, made self-consistent at the one k-point (¼, ¼, ¼). Each run begins with a rough one in PBEsol, which in a charged cell gives a BRMIX warning, as it starts from neutral atoms. Every run is a single point at a structure that r²SCAN relaxed in our DFT code, in a cell that a learned potential had quenched. A defect's structure is a minimum from a search about one site. It needn't be the lowest there, nor its charge the stable one. The cell has one defect for about 100 O, and a uniform background cancels any charge. Its O are matched to the perfect film's by the least movement, which also names any vacant site, and a distance from the defect is from the nearest of that site and its H. r²SCAN and LAK are meta-GGAs, and HSE06 is a screened hybrid. A hyperfine coupling, as ESR or ENDOR sees it, is between the cell's one unpaired electron and a nucleus, with the atoms at rest, scalar relativity and no spin–orbit coupling. It has an isotropic (Fermi contact) part and a dipolar one, and its principal values include both. The core's polarisation is included for O, and left out for the metals. The nuclear g-factors are 5.586 for ¹H, −0.758 for ¹⁷O, 1.231 for ¹¹⁵In, 1.344 for ⁶⁹Ga and 0.350 for ⁶⁷Zn, from PySCF's table. An atom's spin is that within its own sphere, so the atoms' spins add up to less than one, and H's small sphere holds only about 37% of a neutral H atom's. The spread is the share of the atoms over which the spin lies, by the participation ratio of their spins' sizes. The pattern's standard deviation is that in field of all the ESR lines together, resolved splittings included, from the couplings of all the cell's In, Ga and H, taken as those isotopes, over all directions, at a g of 2 and in a much greater field. It isn't one line's width, and where one nucleus gives most of it, ESR may see separate lines. In, Ga and Zn count as bonded to O within 2.65, 2.35 and 2.5 Å, and to H within 2.45, 2.2 and 2.25, and H to O within 1.3.", "film's_making": "The film is modelled by 8 cubic, periodic and stoichiometric cells of 180 atoms, with no surface and no hydrogen of their own. A learned potential cooled each from a melt, at 10 K/ps from 1,900 to 700 K, at no pressure. r²SCAN relaxed the cells to zero pressure, though a cube keeps a shear stress of about 1 GPa, and aged them: it put a vacancy (neutral, and +2) or a proton at each O, or a hydride beside each metal atom, relaxed, undid that and relaxed again, and kept any form that was over 0.04 eV lower with no O–O or metal–metal bond. A wider search can still find lower ones. A sputtered or ALD film isn't made so, and its structure may differ.", "known_errors": "Such a form is almost never the stable one, and many sites have none. Of about 2,100, 99% lay over the mean of the two neighbouring charges in HSE06, and a neutral H atom by 1.7 to 3.2 eV. In eight small radicals in r²SCAN, each element's largest principal values were on average within 3% of those of PySCF with all electrons. In another, whose spin lies in a p orbital of O, r²SCAN's isotropic part there was 50% too large, and HSE06's 4%. At a Zn with spin in its d shell, the core's term that is left out can exceed the isotropic coupling. In six defects' cells in r²SCAN, four k-points moved the largest isotropic coupling by at most 3%, though in three the gap closed, so a larger cell, which wasn't tried, might not hold the electron so. LAK's and HSE06's values are at r²SCAN's structure, and would differ at their own. No second code has repeated a film.", "lab_check": "Against the largest principal values at ten nuclei, of interstitial Zn in ZnSe, H in CaF₂, muonium in MgO and the radicals ZnH, GaO and InO, HSE06's median miss was 5%, with eight within 30%, which passes our bars of 15% and three quarters. r²SCAN's was 5%, and LAK's 6%. But the only Ga and In among them, in GaO and InO, were 46 and 68% too small in HSE06, 30 and 44% in r²SCAN, and 10 and 12% in LAK. We found no measured coupling of a vacancy, or in a film.", "series": "Hyperfine couplings: oxygen vacancies in amorphous In–Ga oxide (In:Ga = 1:2)", "cell": {"name": "cell 1, site 135, from a later search", "atoms_with_no_defect": "In24 Ga48 O108", "side_Å": 13.02, "film's_density_g/cm³": 5.82}, "charge": "+1", "metals_about_the_vacant_site_in_the_perfect_film": "InGa3", "atoms_within_4_Å_of_the_defect_or_described_below,_by_their_numbers_in_this_cell,_xyz_in_Å": "the vacant site: 0.00 0.00 0.00; O 123: 0.63 0.49 1.81; Ga 64: 0.04 -1.47 1.49; In 16: -1.77 0.90 -0.72; Ga 51: 1.64 1.40 0.52; Ga 44: 1.44 -1.00 -1.59; O 96: 1.40 -1.92 0.05; O 158: 2.59 0.34 -0.76; O 156: -0.37 -1.93 -1.90; O 147: -2.66 -0.96 -0.09; O 117: 0.86 0.26 -2.86; Ga 28: -1.86 -2.40 -0.85; O 112: -1.12 2.91 -0.71; O 86: -0.90 -3.02 0.64; O 116: 1.57 2.90 -0.55; O 101: -1.99 1.26 2.43; O 92: -1.24 -1.46 2.90; Ga 53: -0.75 -0.76 -3.37; O 79: -2.00 0.53 -2.91; Ga 41: -0.33 1.69 3.22; O 134: 1.28 -2.29 2.56; O 152: 3.19 1.76 1.50; In 18: 2.66 0.46 3.18; In 8: 0.72 -3.88 -0.67", "about_this_form": ["In r²SCAN this form's highest filled level lies over the conduction edge or within 0.6 eV of it, so in a larger cell the band may take its electrons."], "electrons": "one more than O²⁻, OH⁻, H⁻ and H₂ need", "spin's_spread": {"r²SCAN": 0.039, "LAK": 0.035, "HSE06": 0.031}, "atom_with_the_most_spin_in_its_sphere": {"r²SCAN": "In 16", "LAK": "In 16", "HSE06": "In 16"}, "nuclei,_which_are_any_H_and_the_atoms_with_the_most_spin_or_contact_density": [{"nucleus": "¹¹⁵In of atom 16", "neighbours": "O at 2.11, 2.15, 2.15 and 2.24 Å; nearest metal Ga at 3.08 Å", "from_the_defect_Å": 2.11, "in_the_perfect_film": "O at 2.09, 2.12, 2.14, 2.16 and 2.18 Å; nearest metal Ga at 3.09 Å", "moved_from_there_Å": 0.07, "spin_in_s,_p_and_d": {"r²SCAN": "0.133 0.066 0.007", "LAK": "0.143 0.073 0.005", "HSE06": "0.153 0.066 0.010"}, "isotropic_coupling_MHz": {"r²SCAN": 4195, "LAK": 4230, "HSE06": 4387}, "principal_values_MHz": {"r²SCAN": [4125, 4127, 4333], "LAK": [4152, 4155, 4384], "HSE06": [4313, 4314, 4535]}}, {"nucleus": "¹⁷O of atom 112", "neighbours_(and_how_many_O_each_metal_has)": "Ga at 1.83 Å (5 O), Ga at 1.90 Å (5 O), In at 2.11 Å (4 O)", "from_the_defect_Å": 3.2, "in_the_perfect_film": "Ga at 1.83 Å (5 O), Ga at 1.89 Å (5 O), In at 2.09 Å (5 O)", "moved_from_there_Å": 0.1, "spin_in_s,_p_and_d": {"r²SCAN": "0.009 0.056 0.000", "LAK": "0.009 0.061 0.000", "HSE06": "0.010 0.056 0.000"}, "isotropic_coupling_MHz": {"r²SCAN": -83, "LAK": -85, "HSE06": -85}, "principal_values_MHz": {"r²SCAN": [-72, -72, -105], "LAK": [-74, -74, -107], "HSE06": [-73, -74, -108]}}, {"nucleus": "¹⁷O of atom 147", "neighbours_(and_how_many_O_each_metal_has)": "Ga at 1.82 Å (4 O), Ga at 1.88 Å (4 O), In at 2.15 Å (4 O)", "from_the_defect_Å": 2.83, "in_the_perfect_film": "Ga at 1.82 Å (4 O), Ga at 1.88 Å (4 O), In at 2.12 Å (5 O)", "moved_from_there_Å": 0.07, "spin_in_s,_p_and_d": {"r²SCAN": "0.011 0.047 0.000", "LAK": "0.011 0.051 0.000", "HSE06": "0.012 0.048 0.000"}, "isotropic_coupling_MHz": {"r²SCAN": -101, "LAK": -102, "HSE06": -106}, "principal_values_MHz": {"r²SCAN": [-91, -91, -119], "LAK": [-92, -93, -120], "HSE06": [-96, -96, -126]}}, {"nucleus": "⁶⁹Ga of atom 64", "neighbours": "O at 1.83, 1.90, 2.01, 2.03 and 2.07 Å; nearest metal Ga at 2.98 Å", "from_the_defect_Å": 2.09, "in_the_perfect_film": "O at 1.85, 1.93, 1.96, 1.97 and 2.16 Å; nearest metal Ga at 3.04 Å", "moved_from_there_Å": 0.19, "spin_in_s,_p_and_d": {"r²SCAN": "0.008 0.006 0.001", "LAK": "0.006 0.004 0.001", "HSE06": "0.007 0.006 0.001"}, "isotropic_coupling_MHz": {"r²SCAN": 149, "LAK": 128, "HSE06": 136}, "principal_values_MHz": {"r²SCAN": [144, 145, 159], "LAK": [123, 123, 138], "HSE06": [130, 131, 146]}}, {"nucleus": "¹¹⁵In of atom 18", "neighbours": "O at 2.07, 2.15, 2.19, 2.20, 2.32 and 2.45 Å; nearest metal Ga at 3.00 Å", "from_the_defect_Å": 4.17, "in_the_perfect_film": "O at 2.02, 2.10, 2.21, 2.28, 2.34 and 2.36 Å; nearest metal Ga at 3.00 Å", "moved_from_there_Å": 0.22, "spin_in_s,_p_and_d": {"r²SCAN": "0.003 0.001 0.000", "LAK": "0.003 0.001 0.000", "HSE06": "0.003 0.001 0.000"}, "isotropic_coupling_MHz": {"r²SCAN": 94.3, "LAK": 74.0, "HSE06": 76.5}, "principal_values_MHz": {"r²SCAN": [92.5, 92.8, 97.6], "LAK": [72.1, 72.4, 77.5], "HSE06": [74.8, 75.0, 79.7]}}, {"nucleus": "¹¹⁵In of atom 8", "neighbours": "O at 2.08, 2.09, 2.13, 2.20, 2.25 and 2.55 Å; nearest metal Ga at 2.98 Å", "from_the_defect_Å": 4.0, "in_the_perfect_film": "O at 2.07, 2.09, 2.10, 2.14, 2.28 and 2.53 Å; nearest metal Ga at 3.02 Å", "moved_from_there_Å": 0.1, "spin_in_s,_p_and_d": {"r²SCAN": "0.003 0.000 0.000", "LAK": "0.002 0.000 0.000", "HSE06": "0.003 0.000 0.000"}, "isotropic_coupling_MHz": {"r²SCAN": 89.3, "LAK": 68.0, "HSE06": 75.1}, "principal_values_MHz": {"r²SCAN": [88.7, 88.8, 90.5], "LAK": [67.4, 67.5, 69.1], "HSE06": [74.3, 74.5, 76.4]}}], "ESR_pattern's_standard_deviation_mT": {"whole": {"r²SCAN": 431.0, "LAK": 434.5, "HSE06": 450.6}, "without_the_nucleus_that_adds_most": {"r²SCAN": 20.0, "LAK": 15.2, "HSE06": 15.7}}, "run_times": ["r²SCAN single point with spin, and hyperfine couplings, in VASP (179 atoms): 2,047 s on 16 vCPUs (Intel Xeon).", "LAK single point with spin, and hyperfine couplings, in VASP (179 atoms): 3,209 s on 16 vCPUs (AMD EPYC).", "HSE06 single point with spin, and hyperfine couplings, in VASP (179 atoms): 4,295 s on 32 vCPUs (Intel Xeon)."]}